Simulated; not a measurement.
{"formula": "MnAs", "space_group": "P6_3/mmc", "property": "relaxed structure and ground state", "method": {"name": "SCAN", "program": "VASP 6.6.1", "in_general": "The crystal is relaxed with density functional theory in VASP, a plane-wave PAW code, using SCAN, a meta-GGA functional, with spin. DFT starts from a learned potential's guess (PET-MAD or PET-OMat) where that lies near the starting structure, and from the starting structure too where the guess goes far. A few collinear magnetic orders are tried wherever a moment survives, and the relaxation keeps the starting symmetry unless such an order lowers it. All this is at 0 K, for perfectly ordered crystals, without zero-point energy, spin–orbit coupling, a Hubbard U or long-range dispersion forces. VASP gives the energies, forces and stresses, and our own optimiser moves the atoms and the cell, with the stress corrected for the finite cutoff.", "caveats": ["It is sometimes given in P6₃mc, a subgroup of this structure's P6₃/mmc."]}, "structure": {"cell": {"a": 3.736, "c": 5.634}, "sites": [["Mn", "2a", 0, 0, 0], ["As", "2c", "1/3", "2/3", 0.25]], "relaxed_in": "SCAN", "starting_structure": "a measured one from the Crystallography Open Database", "before_relaxation": {"space_group": "P6_3/mmc", "cell": {"a": 3.71, "c": 5.691}, "sites": [["Mn", "2a", 0, 0, 0], ["As", "2c", "1/3", "2/3", 0.25]]}}, "values": {"volume_Å3_per_atom": 17.03, "density_g_per_cm3": 6.33, "formation_energy_eV_per_atom": -0.402, "band_gap_eV": 0.0, "magnetic_order": "ferromagnetic", "net_spin_moment_μB_per_formula_unit": 3.59, "largest_atomic_spin_moment_μB": 3.69}, "measured": ["Measured at an unlisted temperature: a = 3.710 Å and c = 5.691 Å (Wyckoff, Crystal Structures, volume 1, 1963; COD 9008898). That cell is probably in the old kX units, and so may be 0.2% too short. The relaxed volume is 0.4% larger."], "notes_on_the_results": {"notes": ["Relaxed MnAs: space group P6_3/mmc, 4 atoms in the primitive cell, 17.03 Å³ per atom, 6.33 g/cm³", "Neighbours: Mn has 6 As at 2.58 Å and 2 Mn at 2.82 Å [MnAs₆ octahedron]. As has 6 Mn at 2.58 Å.", "Formation energy: −0.402 eV per atom, from antiferromagnetic δ-Mn (space group Im-3m, not its usual form) and grey As (space group R-3m).", "Magnetism: ferromagnetic, with a net moment of 3.59 μB per formula unit (μ₀M = 1.228 T). The moments within atomic spheres, whose radii are about 0.4 of each atom's shortest bond and so grow with it, are Mn 3.69, As −0.22 μB.", "This is the lowest state found from nine collinear starts. On the structure relaxed from parallel spins, rougher runs with fewer k-points give the states these energies in meV per Mn, by the share of Mn–Mn pairs that are opposed: parallel, 0; all at 2.82 Å, 2/3 at 3.73 Å and 2/3 at 6.47 Å, +71; all at 2.82 Å, 2/3 at 3.73 Å and 1/3 at 6.47 Å, +78; half at 2.82 Å, none at 3.73 Å and none at 6.47 Å, +80. With each relaxed and with the full k-points, the best other state lies 66 meV per Mn higher. The list leaves out further states, from +107 up.", "Band gap (SCAN): none, so it is a metal. The density of states at the Fermi level, averaged over about 0.1 eV, is 0.39 per eV per atom. Its spin polarisation is 4%, in favour of the majority spin."]}, "run_times": {"this_calculation": ["The learned potential PET-OMat, first guess at the structure, which DFT may not use (4 atoms): 8 s on 4 vCPUs (Intel Xeon).", "VASP, SCAN single point, 6 runs (spin-polarised, light settings): from 2.1 min (4 atoms, 100 k-points) to 6.9 min (8 atoms, 243 k-points) on 4 vCPUs (AMD EPYC), summing to 26 min.", "VASP, SCAN single point, 8 runs (spin-polarised): from 3.7 min (8 atoms, 300 k-points, light settings) to 20 min (16 atoms, 216 k-points, light settings) on 16 vCPUs, summing to 71 min.", "The learned potential PET-OMat, finite-difference Hessian to precondition DFT's relaxation, 6 runs: from 6 s (4 atoms) to 9 s (8 atoms) on 4 vCPUs (AMD EPYC), summing to 49 s.", "VASP, SCAN relaxation, 6 runs (spin-polarised): from 6.4 min (4 atoms, 384 k-points, 3 steps) to 19 min (8 atoms, 144 k-points, 6 steps) on 16 vCPUs, summing to 87 min.", "VASP, SCAN single point with band energies (4 atoms, 1,960 k-points, bands at 152 k-points, spin-polarised): 8.9 min on 16 vCPUs (AMD EPYC).", "Together these used 46 vCPU-hours."]}}